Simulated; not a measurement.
{"formula": "Ti10CrBi4Sb", "space_group": "I422", "property": "magnetic moments under pressure", "method": {"name": "r²SCAN, from cells of slightly less and more volume with the shape and atoms relaxed, at 0 K", "program": "dft", "known_error": "In our tests of r²SCAN on three strongly magnetic metals, the net moment's fall with pressure was within 12% of the measured one in two of them, but three times too small in YFe₂, and in 29 crystals whose d ln m/d ln V was 1 or more, another meta-GGA found no magnetic order in half, and typically differed by a factor of two in the rest."}, "notes": ["The values leave out spin–orbit coupling.", "The remaining notes are on the crystal's structure and ground state.", "r²SCAN puts the magnetic metals Cr, Fe and Co too low in energy beside many of their compounds, so one that has been made can seem unstable, most of all where that element is among its competing phases.", "r²SCAN can give a metal moments that are too large, or that the real one lacks, and can choose the wrong order."], "values": {"log_moment_slope_with_log_volume": 3.65, "hydrostatic_bulk_modulus_GPa": 103}, "structure": {"cell": {"a": 10.69, "c": 5.338}, "sites": [["Ti", "4c", 0, 0.5, 0], ["Ti", "16k", 0.0733, 0.2151, 0.7647], ["Cr", "2a", 0, 0, 0], ["Bi", "8j", 0.3358, 0.8358, 0.25], ["Sb", "2b", 0, 0, 0.5]], "relaxed_in": "r²SCAN", "starting_structure": "a calculated one, made by putting other elements into a structure from the Materials Project or the Crystallography Open Database and relaxing it with the learned potential PET-OMat"}, "ground_state": {"method": "r²SCAN", "program": "dft", "energy_above_hull_meV_per_atom": 49, "magnetic_order": "antiferromagnetic"}, "notes_on_the_results": {"notes": ["With 2% less and more volume (steps of 0.02 in ln V), and the shape and atoms relaxed, in the same magnetic order, the pressure changes by +2.16 and −1.96 GPa, which is a bulk modulus of 103 GPa. Each 1% of volume changes a by 0.30% and c by 0.40%.", "The integral of the spin density's size, which is 0.43 μB per atom, changes by −7.39% when squeezed and by +7.21% when stretched, so d ln m/d ln V is 3.65."]}, "run_times": {"this_property": ["r²SCAN relaxation in a fixed cell, 5 runs (32 atoms, 160 k-points, spin-polarised): from 55 s (1 step) to 4.2 min (3 steps) on 16 vCPUs, summing to 15 min."]}}